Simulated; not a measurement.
{"step": "CH3CH(CH3)NC* + O* → CH3CH(CH2)NC* + OH*", "face": "Ni(111)", "about": "Part of a network of reactions for the thermal atomic layer deposition of Ni on itself. The slab was cut from the crystal at rev-vdW-DF2's lattice (a = 3.497 Å), and is 6.1 Å thick, with its lowest 50% of atoms held. It's a magnet in rev-vdW-DF2, with up to 0.7 μB on an atom, and the learned potentials that proposed its structures take no spin. In rev-vdW-DF2's tests of this slab with Cl, CO and an adatom, a finer k-mesh than the energies' moved an energy of adsorption by up to 0.01 eV (0.8%), a wider cell (where the site was the same) by 0.007 eV (0.4%), and more held layers by 0.01 eV (0.6%), where the percentages are of those energies' mean size. r²SCAN+rVV10 makes the clean slab a stronger magnet than rev-vdW-DF2 does (0.81 μB an atom against 0.65), and can stand apart on it: counted from CH₄ and H₂, it puts a C atom 0.48 eV higher, against at most 0.13 on the pure metals without spin.", "method": "Plane-wave PAW DFT in our DFT code. rev-vdW-DF2 made the structures and vibrations, from starts that learned potentials proposed, and r²SCAN+rVV10, optB88-vdW and RPBE are single points on those structures. optB88-vdW is close kin to rev-vdW-DF2, so their agreement shows little, and RPBE has no dispersion, so it binds large fragments too weakly. A star marks what is adsorbed. Each fragment is alone in its cell on a clean face, where a film that grows is crowded and rough. Energies are electronic, with no zero-point energy unless they say so. The slab is Ni64, with its lowest 32 atoms held, in a cell of 0.85 nm² by 25 Å, with a dipole correction. Its k-mesh is 2×2 shifted for structures and 3×3 shifted for energies, which are extrapolated from a Gaussian smearing of 0.2 eV. Each energy had a search for lower electronic states. rev-vdW-DF2's also tested for a magnet, and the other methods have spin only where it found one. Wavenumbers are with the slab held still, so by the reduced mass the stretch of a bond to one of its atoms is too low, by up to about half where that atom is much the lighter. Reactants and products are each at their lowest found, and apart, from runs that aren't among those timed here. Atoms count as bonded within 1.22 times the sum of their covalent radii plus 0.1 Å, and hollows of different stacking aren't told apart.", "search": "The learned potential PET-MAD began 18 scans and 40 guesses with the bonds half made, and refined the lowest, which it also tried at 24 other places. Another learned potential climbed from 32 copies of the lowest tops. DFT tried 3 of the lowest paths, and a lower one may exist. Moves between sites and conformers are taken to be faster than the step. One calculator jumped between all these structures, which is the likely cause of any warning on its trajectory's energy.", "known_errors": ["Against 15 barriers of small molecules on Ru, Rh, Ir and NiAl, derived from measurements (three are those of functionals that match molecular beams, one of them RPBE), the mean absolute error was 0.41 eV (46% of the mean size) in rev-vdW-DF2, 0.50 (55%) in r²SCAN+rVV10, 0.35 (39%) in optB88-vdW and 0.16 (18%) in RPBE. On average rev-vdW-DF2 put the 7 from the gas 0.56 eV (77%) too low, the 5 splittings on the surface 0.29 eV (31%) too low and the 3 recombinations 0.28 eV (22%) too high. In rev-vdW-DF2, 29 differences between them of over 0.2 eV (0.87 on average) were 58% off, and 86% had the right sign. So rev-vdW-DF2 missed our pass mark (0.2 eV and 25%, with differences under 50% off and 85% right in sign). RPBE met it. Trends between faces are barely tested. No measured case had a halogen, a precursor or a large ligand, or was on Mo or a silicide.", "A random 162 steps were searched again on PET-MAD alone, about three times as hard and from another seed. In rev-vdW-DF2 its top was over 0.1 eV lower (about 14% of a typical barrier) in 24, and that much higher in 11. Only 10 of the lower ones were converged saddles that lead to the products, and those were at most 0.5 eV lower.", "As a test of the program alone, VASP made r²SCAN+rVV10 single points on the same structures for 1099 steps of smaller fragments without spin. Its barriers differed from our DFT code's by a mean 0.004 eV (0.6% of their mean size), and by at most 0.03."], "outcome": "The top is a saddle that was converged on DFT's forces, with a negative curvature along its mode. DFT relaxations from its two sides gave the structures before and after it. Those could stop at 0.05 eV/Å, so either may be a shelf and no true minimum.", "top_above_the_reactants_eV": {"rev-vdW-DF2": 1.58, "r²SCAN+rVV10": 1.4, "optB88-vdW": 1.65, "RPBE": 1.98, "range": "0.58 eV, 35% of their mean size (0.25 eV without RPBE)"}, "reaction_energy_eV": {"rev-vdW-DF2": 0.6, "r²SCAN+rVV10": 0.38, "optB88-vdW": 0.63, "RPBE": 1.01, "range": "0.63 eV, 96% of their mean size (0.25 eV without RPBE)", "signs": "agree"}, "rates": {"about": "By transition-state theory, at kT/h over the highest in free energy of the top and the two sides, with no tunnelling, diffusion or count of equivalent paths. Where two fragments meet, a constant is per site, and is to be multiplied by both coverages. The adsorbate's atoms vibrate harmonically on a rigid slab, with imaginary modes and those under 50 cm⁻¹ raised to that, which understates the entropy of what is loosely bound.", "°C": [200, 300, 400], "forward": {"rev-vdW-DF2_zero_point_change_to_the_top_eV": -0.21, "rev-vdW-DF2_prefactor_over_the_top_at_300_°C_per_s": "6.9e+11", "log10_rate_constant_per_s": {"rev-vdW-DF2": [-2.8, -0.2, 1.6], "r²SCAN+rVV10": [-0.9, 1.4, 3.0], "optB88-vdW": [-3.6, -0.8, 1.1], "RPBE": [-7.1, -3.7, -1.4], "range": [6.2, 5.1, 4.4], "range_without_RPBE": [2.7, 2.2, 1.9]}}, "backward": {"rev-vdW-DF2_zero_point_change_to_the_top_eV": -0.14, "rev-vdW-DF2_prefactor_over_the_top_at_300_°C_per_s": "4.0e+12", "log10_rate_constant_per_s": {"rev-vdW-DF2": [3.6, 5.2, 6.3], "r²SCAN+rVV10": [3.2, 4.9, 6.0], "optB88-vdW": [3.2, 4.9, 6.0], "RPBE": [3.8, 5.3, 6.4], "range": [0.6, 0.4, 0.4], "range_without_RPBE": [0.4, 0.3, 0.3]}}}, "in_rev-vdW-DF2": {"apart": {"CH3CH(CH3)NC*": "C to 3 Ni", "O*": "O to 3 Ni", "CH3CH(CH2)NC*": "C to 3 Ni; C to 1 Ni", "OH*": "O to 3 Ni"}, "along_the_path": {"before": {"eV_against_the_top_on_the_structures_mesh": -1.63, "parting_C5–H8_Å": 1.1, "forming_H8–O13_Å": 3.0, "bonded": "C to 3 Ni; O to 3 Ni"}, "top": {"eV_against_the_top_on_the_structures_mesh": 0.0, "parting_C5–H8_Å": 1.5, "forming_H8–O13_Å": 1.23, "bonded": "C to 3 Ni; C to 1 Ni; O to 3 Ni"}, "after": {"eV_against_the_top_on_the_structures_mesh": -0.86, "parting_C5–H8_Å": 3.5, "forming_H8–O13_Å": 0.97, "bonded": "C to 3 Ni; C to 1 Ni; O to 3 Ni"}}, "at_the_top": {"bonds_to_the_slab_Å": {"C1–Ni(s)": [1.9, 1.94, 1.97], "C5–Ni(s)": [2.15], "O13–Ni(s)": [1.9, 1.9, 2.06]}, "own_bonds_Å": {"C1–N2": 1.23, "N2–C3": 1.45, "C3–C5": 1.54, "C3–C9": 1.53, "H8–O13": 1.23}, "bader_charge_e": -1.12, "bader_charges_e": {"C1": 0.42, "N2": -1.19, "C3": 0.39, "C5": -0.31, "C9": 0.03, "O13": -0.99}, "work_function_eV": {"clean": 5.33, "with_it": 4.69}, "d_band_centre_of_the_bonded_atoms_when_clean_eV": -1.46, "moment_of_the_cell_μB": {"clean": 41.45, "with_it": 40.33}, "largest_move_of_a_slab_atom_Å": 0.21, "wavenumbers_cm-1": "1535i 85 99 128 148 232 253 260 320 338 345 366 406 422 475 501 591 785 879 914 936 1011 1093 1114 1131 1221 1258 1281 1348 1393 1423 1436 1706 2859 2894 2918 2921 2998 3029", "structure_Å": "C1 0.00 0.00 1.34; N2 0.28 -0.23 2.52; C3 1.15 -1.19 3.17; H4 1.46 -0.73 4.13; C5 2.44 -1.44 2.36; H6 2.95 -0.47 2.18; H7 3.17 -1.98 3.00; H8 2.41 -2.78 1.68; C9 0.36 -2.46 3.49; H10 1.00 -3.18 4.01; H11 -0.51 -2.23 4.12; H12 0.00 -2.93 2.55; O13 2.45 -3.95 1.30; Ni(s) -0.05 -1.39 -0.01; Ni(s) -1.23 0.78 0.13; Ni(s) 1.25 0.79 0.04; Ni(s) 2.48 -1.37 0.21; Ni(s) 2.47 -5.64 0.13; Ni(s) 1.15 -3.52 -0.02; Ni(s) 3.78 -3.51 0.01"}}, "run_times": ["a search for a fragment's poses with the learned potential PET-MAD (76 atoms): 488 s on 16 vCPUs (AMD EPYC).", "a search for a step's saddles with the learned potential PET-MAD (77 atoms): 1,855 s on 16 vCPUs (AMD EPYC).", "rev-vdW-DF2 search for a saddle and its ends in our DFT code, with the learned potential PET-MAD choosing the steps (77 atoms): 2,927 s on 16 vCPUs (Intel Xeon).", "rev-vdW-DF2 relaxation of a slab in our DFT code (64 atoms): 78 s on 16 vCPUs (AMD EPYC).", "rev-vdW-DF2 single point on a slab in our DFT code, with a search for lower electronic states, 3 runs (64 to 77 atoms): 123 to 237 s each on 16 vCPUs (AMD EPYC).", "r²SCAN+rVV10 single point on a slab in our DFT code, with a search for lower electronic states, 2 runs (64 to 77 atoms): 415 to 859 s each on 16 vCPUs (AMD EPYC).", "optB88-vdW single point on a slab in our DFT code, with a search for lower electronic states, 2 runs (64 to 77 atoms): 255 to 463 s each on 16 vCPUs (Intel Xeon).", "RPBE single point on a slab in our DFT code, with a search for lower electronic states, 2 runs (64 to 77 atoms): 187 to 547 s each on 16 vCPUs (Intel Xeon).", "searches for saddles and their ends with a learned potential, and not DFT (77 atoms): 11 s on one shared H100.", "rev-vdW-DF2 force constants of an adsorbate by finite differences in our DFT code, 3 runs (77 atoms): 649 to 1,383 s each on 16 vCPUs (AMD EPYC, Intel Xeon)."]}